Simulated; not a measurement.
{"formula": "Sr5Al2As6", "space_group": "Pbam", "property": "relaxed structure and formation energy", "method": {"name": "r²SCAN+rVV10", "program": "dft"}, "notes": ["A learned potential took the relaxation's first steps, and DFT finished it. No distortion of lower symmetry was looked for, except any that an order of spins or orbitals brings, so the crystal may be unstable against one.", "The hull is built from a list of measured and predicted phases of these elements, in the same method. Most of those were relaxed by a learned potential and then loosely by DFT, which in a few left the potential's cell as it was.", "A label such as Sr1 counts that element's sites, in the structure's order.", "The formation energy is relative to fcc Sr (ferromagnetic in r²SCAN+rVV10, unlike the real metal; the moments lower that metal by about 8 meV per Sr atom), fcc Al and grey As.", "Our list of phases has no other structure of this formula, so none was compared."], "caution": "Some of these results are doubtful; see the notes after them.", "structure": {"cell": {"a": 11.975, "b": 13.699, "c": 4.267}, "sites": [["Sr", "2a", 0, 0, 0], ["Sr", "4g", 0.0879, 0.2535, 0], ["Sr", "4g", 0.1747, 0.5118, 0], ["Al", "4h", 0.1741, 0.7094, 0.5], ["As", "4g", 0.1607, 0.8096, 0], ["As", "4h", 0.0097, 0.4085, 0.5], ["As", "4h", 0.1613, 0.1005, 0.5]], "relaxed_in": "r²SCAN+rVV10", "before_relaxation": {"source": "a calculated one from the Alexandria database", "space_group": "Pbam", "cell": {"a": 12.085, "b": 13.865, "c": 4.309}, "sites": [["Sr", "2a", 0, 0, 0], ["Sr", "4g", 0.0892, 0.2536, 0], ["Sr", "4g", 0.1736, 0.5138, 0], ["Al", "4h", 0.1735, 0.709, 0.5], ["As", "4g", 0.1598, 0.8094, 0], ["As", "4h", 0.0101, 0.4082, 0.5], ["As", "4h", 0.161, 0.1005, 0.5]]}}, "values": {"formation_energy_eV_per_atom": -1.19, "energy_above_hull_meV_per_atom": 19, "cohesive_energy_eV_per_atom": 3.93, "band_gap_eV": 0.5, "gap_is_direct": true, "least_direct_gap_eV": 0.5, "density_g_per_cm3": 4.47, "volume_Å3_per_atom": 26.92, "magnetic_order": "none", "dimensions_of_bonding": 3, "is_polar": false, "nearest_neighbours_Å": {"Al–As": 2.47, "As–As": 2.52, "Sr–As": 3.1}, "neighbours": {"Sr1": "6 As (4 at 3.19 and 2 at 3.24 Å) [SrAs₆ octahedron, angles 84 to 96°]", "Sr2": "6 As at 3.10 to 3.15 Å [SrAs₆ octahedron, angles 84 to 97°]", "Sr3": "7 As at 3.14 to 3.40 Å", "Al": "4 As (1 at 2.47, 2 at 2.54 and 1 at 2.73 Å) [AlAs₄ tetrahedron, uneven bonds, angles 106 to 114°]", "As1": "2 Al at 2.54 Å (114° apart) and 4 Sr at 3.10 to 3.40 Å", "As2": "1 As at 2.52 Å, 1 Al at 2.73 Å (As–As–Al 121°) and 6 Sr (2 at 3.15, 2 at 3.23 and 2 at 3.26 Å)", "As3": "1 Al at 2.47 Å and 6 Sr (2 at 3.12, 2 at 3.14 and 2 at 3.19 Å)"}, "shortest_distances_of_other_pairs_Å": {"Sr–Al": 3.45, "Sr–Sr": 3.63}, "lowest_mixture_of_other_formulas": [{"formula": "Sr3Al2As4", "space_group": "C2/c", "share_of_atoms": 0.692, "formation_energy_eV_per_atom": -1.171, "structure_is_from": "the Materials Project"}, {"formula": "SrAs", "space_group": "P-62m", "share_of_atoms": 0.308, "formation_energy_eV_per_atom": -1.297, "structure_is_from": "the Materials Project"}], "energy_above_that_mixture_meV_per_atom": 19}, "notes_on_the_results": {"notes": ["With a gap as narrow as this crystal's, r²SCAN+rVV10 can put the wrong valley lowest, as it does in Ge.", "Through its 6 As, Sr1 shares faces with 4 Sr, edges with 2 Sr, and corners with 10 Sr (Sr–As–Sr 125 to 141°) and 8 Al. Through its 6 As, Sr2 shares faces with 2 Sr, edges with 4 Sr and 4 Al, and corners with 12 Sr (Sr–As–Sr 124 to 154°). Through its 7 As, Sr3 shares faces with 5 Sr, edges with 4 Sr and 2 Al, and corners with 9 Sr and 4 Al. Through its 4 As, Al shares edges with 6 Sr, and corners with 8 Sr and 2 Al (Al–As–Al 114°).", "No moments survive from a start with parallel spins.", "The band gap is direct, at a point near k = (0, 0.45, 0). Here k is in the reciprocal axes of the conventional cell.", "In r²SCAN+rVV10, a gap as narrow as this crystal's is often half the real one, or less."], "on_the_method": {"known_error": "On compounds with a large volume per atom in our tests, it missed measured formation enthalpies by 0.06 eV per atom and volumes by 1.7% on average. Its competing phases and elements may have used any of our builds. Put on one zero, their energies agreed within 0.13 meV per atom in nine of ten, but about one magnetic run in fifty ended in another state."}}, "run_times": {"relaxation_and_ground_state": ["The learned potential PET-MAD, first guess at the structure, which DFT may not use (26 atoms): 11 s on 4 vCPUs (AMD EPYC).", "r²SCAN+rVV10 single point (26 atoms, 12 k-points, spin-polarised): 34 s on 4 vCPUs (AMD EPYC).", "r²SCAN+rVV10 single point (26 atoms, 56 k-points): 15 s on 16 vCPUs (AMD EPYC).", "r²SCAN+rVV10 relaxation (26 atoms, 32 k-points, 7 steps): 26 s on 16 vCPUs (AMD EPYC).", "r²SCAN+rVV10 single point with band energies, 3 runs (26 atoms, 40 k-points): from 17 s (bands at 14 k-points) to 40 s (bands at 70 k-points) on 16 vCPUs (AMD EPYC), summing to 76 s.", "Together these used 34 vCPU-minutes."]}}